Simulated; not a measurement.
{"formula": "PdTe2", "space_group": "P-3m1", "property": "the band gap in the modified Becke–Johnson potential, a semilocal stand-in for a hybrid", "method": {"name": "the mBJ potential, starting from the crystal as relaxed in r²SCAN+rVV10", "program": "VASP 6.6.1", "run_in": "mBJ", "in_general": "Tran and Blaha's potential (2009) is made for gaps. It is self-consistent on the ground state's structure and magnetic order, without spin–orbit coupling. In our tests against measured gaps, it erred by 0.2 eV without bias for 29 common s–p semiconductors, where r²SCAN was 0.55 too low. mBJ averaged 0.7 too low for wide-gap insulators, 0.4 for empty d shells and 1.3 for copper(I). Open d shells can be far off. VASP gives the potential and its levels, and our own scripts find the band edges.", "caveats": ["The authors of mBJ fitted its two parameters to the measured band gaps of 23 solids, and this crystal may have been among them."]}, "structure": {"cell": {"a": 4.052, "c": 5.161}, "sites": [["Pd", "1a", 0, 0, 0], ["Te", "2d", "1/3", "2/3", 0.2658]], "relaxed_in": "r²SCAN+rVV10", "starting_structure": "a measured one from the Crystallography Open Database"}, "values": {"band_gap_in_mBJ_in_eV": 0, "excess_of_the_least_direct_gap_over_the_band_gap_in_mBJ_in_eV": null}, "notes_on_the_results": {"notes": ["Band gap in mBJ, by VASP, on the structure that r²SCAN+rVV10 gave: none, so it is a metal. It was run without spin, as the ground state has no moments, so a gap that needs moments, as a Mott insulator's does, would be missed.", "The potential's strength c, which follows from the cell's mean of |∇ρ|/ρ, is 1.21. Becke and Johnson's own potential has c = 1.", "Band gap in r²SCAN+rVV10 itself, by our DFT code in the ground state: none, so it is a metal."]}, "run_times": {"this_calculation": ["VASP, mBJ ground state and band-edge search (3 atoms, 384 k-points): 41 s on 16 vCPUs (AMD EPYC)."]}}